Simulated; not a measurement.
{"formula": "BiRuSe", "space_group": "P2_1/c", "property": "band gap", "method": {"name": "HSE06, without phonons or spin–orbit coupling, but for the values that name the coupling", "program": "dft"}, "notes": ["HSE06's band edges were sought on its k-mesh, at points where the ground state's bands lie at or near their edges, and where its own levels pointed to a narrower gap. So a place that symmetry doesn't fix is usually taken from those bands, and is only rough.", "The change that spin–orbit coupling makes to the gap is from HSE06 made self-consistent with it.", "Coordinates of k are in the reciprocal axes of the conventional cell."], "structure": {"cell": {"a": 6.55, "b": 6.444, "c": 6.568, "beta": 113.34}, "sites": [["Bi", "4e", 0.145, 0.1375, 0.3749], ["Ru", "4e", 0.2966, 0.5123, 0.3024], ["Se", "4e", 0.3524, 0.6356, 0.6761]], "relaxed_in": "r²SCAN", "starting_structure": "a calculated one, made by putting other elements into a structure from the Materials Project or the Crystallography Open Database and relaxing it with the learned potential PET-OMat"}, "values": {"band_gap_eV": 0.94, "gap_type": "indirect", "valence_top_at": "near k = (0.5, 0, −0.24)", "conduction_bottom_at": "near k = (0.4, 0.47, −0.56)", "least_direct_gap_eV": 1.01, "least_direct_gap_at": "near k = (0.4, 0.47, −0.56)", "band_gap_with_spin_orbit_eV": 0.8, "gap_type_with_spin_orbit": "indirect, but nearly direct", "least_direct_gap_with_spin_orbit_eV": 0.81}, "ground_state": {"method": "r²SCAN", "program": "dft", "energy_above_hull_meV_per_atom": 0, "band_gap_eV": 0.5, "band_gap_with_spin_orbit_eV": 0.45, "magnetic_order": "none"}, "notes_on_the_results": {"notes": ["The coupling changes the ground state's gap, and its direct gaps on average, by so little that the bands are taken not to be inverted by it."], "on_the_method": {"known_error": "In our tests on 13 compounds of Ru, Rh or Os without moments, to which it gave under 2.3 eV, HSE06's gap was always wider than the measured one, by 0.35 eV on average."}}, "run_times": {"this_property": ["HSE06 single point with band energies, 3 runs (12 atoms): from 40 s (3×3×3 k-mesh, bands at 13 k-points) to 51 s (64 k-points, bands at 6 k-points) on 16 vCPUs (AMD EPYC), summing to 2.2 min.", "HSE06 single point, 3 runs (12 atoms): from 39 s (3×3×3 k-mesh) to 2.2 min (64 k-points) on 16 vCPUs (AMD EPYC), summing to 3.9 min.", "HSE06+SOC single point with band energies (12 atoms, 36 k-points, bands at 3 k-points): 3.1 min on 32 vCPUs (AMD EPYC).", "Together these used 3.3 vCPU-hours."]}}